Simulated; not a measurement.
{"material": "MnAs on CdTe(001)", "family": "semiconductors under one contact", "design": {"semiconductor": "CdTe", "face": "(001)", "contact": "MnAs"}, "method": "Our DFT code. The contact is strained by up to 7% to fit the semiconductor's face, in up to eight orientations. For each, the learned potential PET-MAD searches where the two crystals end and how their outer atoms lie. Cells are ranked by its interface energy plus its energy for straining 1 nm of the contact. The lowest four, of those within 0.4 J/m² of the lowest, are relaxed in r²SCAN with PAW at 480 eV. Each alternates semiconductor and contact, with no vacuum and two interfaces, which are searched separately. Unless the face is polar, its barrier is the mean of the two. The electrostatic potential in the semiconductor's middle places the bulk's HSE06 band edges against r²SCAN's Fermi level, and the result is the mean over the cells. A cell's k-mesh is shifted to leave out the zone's centre and its other high-symmetry points, so that r²SCAN's narrow gap holds the Fermi level back less. VASP supplied the edges' small steps from the k-mesh to the true extrema, and the valence edge's rise by spin–orbit coupling.", "check_against_measurements": {"summary": "The calculated electron barriers were compared with 84 published values, for cleanly laid metals and a few silicides on 16 semiconductors, and their difference between two semiconductors under one contact was 0.42 eV off (root mean square), or 0.38 eV without two partly finished cases. Diamond, SiC, GaN and ZnO were then set aside, as their barriers had been 0.6 to 1.2 eV off in separate checks of changing the contact, and on the other eleven it was 0.30 eV off, against 0.58 eV for predicting none, with barriers that were 0.16 eV too low on average, and nearly 0.4 eV on ZnS, ZnTe and CdTe. The difference between two contacts on one III–V crystal was worse than predicting none, and so was that between two nitrides or other such compounds on Si or Ge. On Ge, counting a later comparison, six of the seven contacts that were calculated under 0.35 eV measure 0.49 to 0.60. The ordered alloys, InAs, GaSb, AlSb, AlP, BP, BAs, BeTe, CdSe, the polar faces of CdS, compound contacts on any of these but Si and Ge, hole barriers, interface energies and the effect of changing the face are unchecked.", "properties": {"electron barrier": {"bar": "missed, with an error in a change of 0.42 eV, against a bar of 0.40 and 1.50 for predicting no change, once two partly finished cases are counted", "least_change_taken_as_resolved": "0.45 eV"}}, "failed": {"a barrier's change between two contacts on one III–V crystal": "an error in a change of 0.22 eV, against a bar of 0.40 and 0.17 for predicting no change", "a barrier's change between two nitrides or other such compounds on Si or Ge": "an error in a change of 0.36 eV, against a bar of 0.40 and 0.26 for predicting no change"}}, "no_result": "2 of its 2 cells gave no result, as their electrons didn't reach self-consistency, their distances or energies were impossible, or their runs were lost.", "run_times": ["structure search with the learned potential PET-MAD, 2 runs (101 to 176 atoms): 784 to 1,291 s each on 16 vCPUs (AMD EPYC)."]}